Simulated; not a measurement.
{"formula": "MgPdInSn", "space_group": "P3m1", "property": "orbital make-up of the electronic states", "method": {"name": "r²SCAN, with Löwdin's projections of the states", "program": "our DFT code", "known_error": "In our tests on 61 crystals, our DFT code and VASP agreed within 0.05 eV on a centre and 1 point on a share nine times in ten, but another choice of orbitals often changes a share by 10 to 60% of itself, and typically moves a centre by 0.1 eV, or by 0.3 for an early metal's d and 0.7 for a metal's p."}, "notes": ["Our DFT code projects the states on free atoms' orbitals, made orthogonal by Löwdin's method, and our own script averages over energy, so counts and shares are approximate.", "A shell's centre is the mean energy of the middle 80% of its filled states, over all its element's atoms, and its marks are the means around their 10% and 90% points. Its count includes its share of the bonds, so a formally empty shell has one too.", "Energies are from the Fermi level, and states are counted down to −12 eV, or −17 for In 5s, In 5p, Sn 5s and Sn 5p. A shell may have gaps between its marks, so its centre is a mean and needn't be a level. Weight in a distant band can pull a mark far out, and the centre too.", "Densities of states are of both spins, and are converged to about 5%, except beside narrow peaks and in dips. Those at the Fermi level are averaged over about 0.1 eV, so beside a steep edge they take in its tail.", "The rest of the states lies in shells that aren't named, such as most elements' outer s, or in no orbital, as between the atoms. Most metals' empty p shells aren't projected on, so their neighbours' counts and shares take in part of that weight.", "These states are calculated without spin–orbit coupling, which would split In 5p and Sn 5p.", "The remaining notes are on the crystal's structure and ground state.", "r²SCAN puts grey tin, the reference for Sn, about 0.1 eV per atom too far below white tin, the metal (against the real difference in Mehl et al., arXiv:2010.07168). So a metal's formation energy can be about 0.1 eV too high for each Sn atom, as our fit to measured intermetallics also finds, with a wide scatter. That changes its energy above the hull only where elemental Sn is a competing phase."], "values": {"filled_shells": {"Pd 4d": {"electrons_per_atom": 9.4, "centre_eV": -3.55, "lower_mark_eV": -4.6, "upper_mark_eV": -2.2}, "In 5s": {"electrons_per_atom": 1.3, "centre_eV": -5.47, "lower_mark_eV": -8.4, "upper_mark_eV": -1.6}, "In 5p": {"electrons_per_atom": 2.2, "centre_eV": -2.77, "lower_mark_eV": -7.3, "upper_mark_eV": -0.5}, "Sn 5s": {"electrons_per_atom": 1.5, "centre_eV": -7.25, "lower_mark_eV": -9.1, "upper_mark_eV": -2.1}, "Sn 5p": {"electrons_per_atom": 2.9, "centre_eV": -2.67, "lower_mark_eV": -5.9, "upper_mark_eV": -0.4}}, "states_at_the_fermi_level_per_eV_per_atom": 0.33, "mean_states_per_eV_per_atom_in_ranges_from_the_fermi_level": {"−1.5 to 0 eV": 0.49, "−0.3 to 0 eV": 0.37, "0 to 0.3 eV": 0.3, "0 to 1.5 eV": 0.29}, "shares_at_the_fermi_level_percent": {"Sn 5p": 40, "In 5p": 26, "Pd 4d": 13, "In 5s": 5, "Sn 5s": 3, "the rest": 13}, "states_at_the_fermi_level_per_eV_per_atom_of_its_element": {"Pd 4d": 0.17, "In 5s": 0.06, "In 5p": 0.34, "Sn 5s": 0.04, "Sn 5p": 0.53}}, "structure": {"cell": {"a": 4.434, "c": 5.403}, "sites": [["Mg", "1a", 0, 0, 0], ["Pd", "1b", "1/3", "2/3", 0.15], ["In", "1b", "1/3", "2/3", 0.6555], ["Sn", "1c", "2/3", "1/3", 0.3425]], "relaxed_in": "r²SCAN", "starting_structure": "a calculated one from the Alexandria database"}, "ground_state": {"method": "r²SCAN", "program": "our DFT code", "energy_above_hull_meV_per_atom": 74, "magnetic_order": "none"}, "notes_on_the_results": {"notes": ["Within 1.5 eV of the Fermi level the density of states, per eV and atom and averaged over about 0.1 eV, is highest (0.61) at −0.65 eV. Within 1.5 eV of the Fermi level it is lowest (0.23) at +0.80 eV."]}, "run_times": {"this_property": ["Our DFT code, r²SCAN single point with density of states (4 atoms, 567 k-points, 3,468-point k-mesh for the density of states): 42 s on 4 vCPUs (AMD EPYC)."]}}